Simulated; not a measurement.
{"material": "I4/mcm Ni₂B(101) on Fm-3m DyH₂(111)", "family": "joints between two conductors", "design": {"substrate": "DyH2", "film": "Ni2B", "fit": 1}, "method": "One abrupt interface between two stoichiometric slabs in vacuum, at 0 K, with the film strained to the substrate. Indices are on the axes of each space group's standard setting. Each crystal was relaxed beforehand in r²SCAN+rVV10 in VASP. The learned potential PET-MAD ranked its faces and endings, and with D3 chose the arrangement, and but for magnetic metals and some other magnets set the film's thinning and inner displacements and each slab's far face, which DFT holds as they are. r²SCAN+rVV10 in our DFT code (PAW, 480 eV, dipole correction) relaxed up to 6 Å on each side of the interface, and the same atoms of each slab alone, for up to three pairs of endings. The values are those of the pair with the highest work of separation less the cost of its two cuts, which is the potential's less what the bare slabs gain in DFT.", "check_against_measurements": {"summary": "The works were compared with published values for 30 pairs. The 6 pairs of solid elements, whose values rest on estimated surface energies, were 0.27 J/m² off (root mean square), but the 24 of a metal on a carbide, nitride or boride, mostly measured as liquid drops and then raised by 28% (the median by which the solid metals' calculated surface energies exceed their liquids' measured surface tensions), were 1.3 J/m² too high on average, and their differences hardly beat predicting none (1.15 against 1.26 J/m²). The work functions of 41 faces, nearly all of elements, were 0.31 eV off, and 0.11 eV too low on average. Works between other compounds, and the distance, are unchecked. About a fifth of the library was added after this comparison: most of its magnets, ordered alloys and semimetals, every crystal of over 24 atoms, and those with Pr, Nd or a noble gas.", "properties": {"work of separation": {"bar": "missed, with an error in a change of 1.18 J/m², against a bar of 0.45 and 1.44 for predicting no change", "least_change_taken_as_resolved": "1.45 J/m²"}, "contact potential": {"bar": "missed, with an error in a change of 0.41 eV, against a bar of 0.30 and 0.82 for predicting no change", "least_change_taken_as_resolved": "0.45 eV"}}}, "known_limit": "Where our DFT code holds a lanthanide's 4f shell in the core, it uses pslibrary's PAW files with an added f projector. That projector was set by agreement with VASP, so a repeat in VASP isn't wholly independent.", "warnings": ["The 4f electrons of Dy are held in the core, as for a trivalent atom, by pslibrary's PAW files with an added f projector that was set by agreement with VASP.", "Nothing tests how far the two crystals would react in time, or whether this interface could be grown. Other faces, endings or oxygen contents can give very different values."], "caution": "Some of these results are doubtful; see the notes after them.", "substrate": {"formula": "DyH2", "space_group": "Fm-3m", "lattice_lengths_A": [5.168, 5.168, 5.168], "face": "(111)", "cells_in_the_ending": 1, "outer_planes_before_relaxing": "H, Dy at 0.7 Å, H at 1.5 Å, H at 3.0 Å", "on_the_relaxed_bare_face": "each element's outermost atom lies at a depth of 0.0 Å for H and 0.9 Å for Dy", "bare_work_function_eV": 2.96}, "film": {"formula": "Ni2B", "space_group": "I4/mcm", "lattice_lengths_A": [4.922, 4.922, 4.195], "face": "(101)", "cells_in_the_ending": 1, "outer_planes_before_relaxing": "NiB, Ni at 0.5 Å, NiB at 1.7 Å, Ni at 2.1 Å", "on_the_relaxed_bare_face": "each element's outermost atom lies at a depth of 0.0 Å for Ni and 0.3 Å for B", "note": "The lattice lengths are the unstrained crystal's, and the bare levels the strained film's.", "bare_work_function_eV": 5.0}, "fit": "6 cells of Ni₂B(101) on 8 of DyH₂(111), with [10-1] along [1-21], in 92.5 Å² and 222 atoms; the film is strained by −1.0% and −2.1% in the plane and +2.0% along its normal", "values": {"work_of_separation_J_per_m2": 3.2, "shortest_distance_across_A": 1.6, "contact_potential_eV": 2.04}, "standard_errors": {}, "definitions": {"work_of_separation_J_per_m2": "The energy to part the interface into two relaxed slabs, with the film still strained.", "shortest_distance_across_A": "The shortest distance between an atom of the substrate and one of the film.", "contact_potential_eV": "The film's work function less the substrate's, on the bare faces that join."}, "search": ["the learned potential PET-MAD, with D3's dispersion, relaxed 32 placings, and has a work of separation of 3.14 J/m² for this one", "DyH₂ ends, before relaxing and in one cell of its face, in H, Dy at 0.7 Å, H at 1.5 Å, H at 3.0 Å", "Ni₂B ends, before relaxing and in one cell of its face, in NiB, Ni at 0.5 Å, NiB at 1.7 Å, Ni at 2.1 Å", "the potential has no spin, and was given Y in place of Dy"], "other_endings": [], "bonding": "shortest distance across 1.60 Å (Ni–H, the film's atom first); contacts within 1.17 times their covalent radii and 0.7 Å of both atoms' shortest: Ni–H 5.4 per nm² at 1.60–1.63 Å, B–Dy 7.6 per nm² at 2.56–3.01 Å, Ni–Dy 10.8 per nm² at 2.65–3.35 Å", "structure": {"cell_A": [[0.0, 6.33, 0.0], [-14.618, 0.0, 0.0], [0.0, 0.0, 35.84]], "symbols": "H Dy H H Dy H H Dy H H Dy H H Dy H H Dy H H Dy H H Dy H H Dy H H Dy H H Dy H H Dy H H Dy H H Dy H H Dy H H Dy H H Dy H H Dy H H Dy H H Dy H H Dy H H Dy H H Dy H H Dy H H Dy H H Dy H H Dy H H Dy H H Dy H H Dy H H Dy H H Dy H Ni B Ni Ni B Ni Ni B Ni Ni B Ni Ni B Ni Ni B Ni Ni B Ni Ni B Ni Ni B Ni Ni B Ni Ni B Ni Ni B Ni Ni B Ni Ni B Ni Ni B Ni Ni B Ni Ni B Ni Ni B Ni Ni B Ni Ni B Ni Ni B Ni Ni B Ni Ni B Ni Ni B Ni Ni B Ni Ni B Ni Ni B Ni Ni B Ni Ni B Ni Ni B Ni Ni B Ni Ni B Ni Ni B Ni Ni B Ni Ni B Ni Ni B Ni Ni B Ni Ni B Ni Ni B Ni Ni B Ni Ni B Ni Ni B Ni", "substrate_atoms": 96, "positions_from_the_learned_potential_A": [[-10.97, 2.11, 6.85], [-10.97, 6.33, 7.78], [-9.15, 1.05, 8.46], [-10.97, 6.33, 9.97], [-9.14, 1.05, 10.74], [-10.97, 2.11, 11.49], [-9.1, 1.07, 13.0], [-10.93, 2.1, 13.7], [-10.96, 6.32, 14.43], [-10.95, 2.14, 15.9], [-11.09, 6.28, 16.67], [-9.35, 1.1, 17.35], [-12.8, 5.28, 6.85], [-12.8, 3.16, 7.78], [-10.98, 4.22, 8.46], [-12.8, 3.16, 9.97], [-10.97, 4.22, 10.74], [-12.8, 5.27, 11.49], [-10.94, 4.22, 12.99], [-12.78, 5.24, 13.69], [-12.79, 3.11, 14.38], [-12.74, 5.09, 15.86], [-12.88, 2.97, 16.62], [-11.29, 4.24, 17.54], [-7.32, 2.11, 6.85], [-7.32, 6.33, 7.78], [-5.49, 1.05, 8.46], [-7.32, 6.33, 9.97], [-5.49, 1.05, 10.74], [-7.32, 2.11, 11.49], [-5.49, 1.07, 13.02], [-7.29, 2.14, 13.78], [-7.31, 0.04, 14.58], [-7.33, 2.22, 16.02], [-7.36, 0.14, 16.87], [-5.38, 1.16, 17.3], [-9.14, 5.28, 6.85], [-9.14, 3.16, 7.78], [-7.32, 4.22, 8.46], [-9.14, 3.16, 9.97], [-7.32, 4.22, 10.74], [-9.14, 5.27, 11.49], [-7.29, 4.24, 13.02], [-9.11, 5.29, 13.75], [-9.14, 3.19, 14.5], [-9.19, 5.33, 15.96], [-9.22, 3.23, 16.77], [-7.38, 4.33, 17.3], [-3.66, 2.11, 6.85], [-3.66, 6.33, 7.78], [-1.84, 1.05, 8.46], [-3.66, 6.33, 9.97], [-1.83, 1.05, 10.74], [-3.66, 2.11, 11.49], [-1.86, 1.04, 13.01], [-3.68, 2.12, 13.78], [-3.67, 0.01, 14.55], [-3.67, 2.24, 16.01], [-3.52, 0.07, 16.84], [-1.8, 0.98, 15.9], [-5.49, 5.28, 6.85], [-5.49, 3.16, 7.78], [-3.67, 4.22, 8.46], [-5.49, 3.16, 9.97], [-3.66, 4.22, 10.74], [-5.49, 5.27, 11.49], [-3.68, 4.22, 13.02], [-5.49, 5.3, 13.79], [-5.48, 3.21, 14.59], [-5.44, 5.38, 16.04], [-5.45, 3.3, 16.94], [-3.37, 4.29, 17.34], [-0.01, 2.11, 6.85], [-0.01, 6.33, 7.78], [-12.8, 1.05, 8.46], [-0.01, 6.33, 9.97], [-12.8, 1.05, 10.74], [-0.01, 2.11, 11.49], [-12.79, 1.03, 12.99], [-0.02, 2.08, 13.68], [-0.01, 6.27, 14.41], [-14.61, 1.94, 15.86], [-14.59, 6.16, 16.65], [-12.82, 0.91, 15.86], [-1.83, 5.28, 6.85], [-1.83, 3.16, 7.78], [-0.01, 4.22, 8.46], [-1.84, 3.16, 9.97], [-0.01, 4.22, 10.74], [-1.84, 5.27, 11.49], [-0.02, 4.2, 13.0], [-1.86, 5.25, 13.73], [-1.83, 3.14, 14.48], [-1.86, 5.15, 15.93], [-1.65, 3.03, 16.76], [-14.6, 4.09, 15.91], [-2.58, 0.18, 28.99], [-4.2, 1.48, 28.76], [-5.07, 5.93, 28.6], [-5.83, 1.55, 27.48], [-4.18, 2.82, 27.24], [-3.39, 0.93, 26.91], [-5.03, 6.04, 25.82], [-4.21, 4.16, 25.58], [-5.02, 2.27, 25.33], [-3.38, 1.05, 24.21], [-4.19, 5.49, 23.96], [-5.81, 0.44, 23.7], [-5.01, 2.38, 22.6], [-4.19, 0.49, 22.34], [-5.01, 4.92, 22.09], [-5.8, 0.57, 21.05], [-4.18, 1.82, 20.69], [-3.41, 6.25, 20.41], [-5.11, 5.01, 19.32], [-4.23, 3.09, 19.31], [-5.1, 1.23, 18.86], [-7.46, 0.18, 28.99], [-9.07, 1.48, 28.76], [-9.94, 5.93, 28.6], [-10.7, 1.55, 27.48], [-9.05, 2.82, 27.24], [-8.26, 0.93, 26.91], [-9.9, 6.04, 25.82], [-9.08, 4.16, 25.58], [-9.9, 2.27, 25.33], [-8.25, 1.05, 24.21], [-9.06, 5.49, 23.96], [-10.68, 0.44, 23.7], [-9.91, 2.4, 22.6], [-9.08, 0.5, 22.35], [-9.92, 4.95, 22.09], [-10.69, 0.59, 21.0], [-9.05, 1.84, 20.71], [-8.3, 6.25, 20.47], [-9.92, 5.03, 19.27], [-9.06, 3.15, 19.33], [-9.85, 1.27, 18.84], [-5.02, 3.35, 28.99], [-6.64, 4.64, 28.76], [-7.51, 2.76, 28.6], [-8.27, 4.71, 27.48], [-6.61, 5.98, 27.24], [-5.83, 4.1, 26.91], [-7.46, 2.88, 25.82], [-6.65, 0.99, 25.58], [-7.46, 5.43, 25.33], [-5.81, 4.22, 24.21], [-6.62, 2.33, 23.96], [-8.25, 3.6, 23.7], [-7.46, 5.55, 22.61], [-6.63, 3.66, 22.35], [-7.46, 1.77, 22.1], [-8.25, 3.74, 21.05], [-6.63, 4.99, 20.72], [-5.86, 3.07, 20.47], [-7.5, 1.87, 19.3], [-6.66, 6.29, 19.35], [-7.47, 4.4, 18.87], [-12.33, 0.18, 28.99], [-13.95, 1.48, 28.76], [-0.2, 5.93, 28.6], [-0.96, 1.55, 27.48], [-13.92, 2.82, 27.24], [-13.13, 0.93, 26.91], [-0.15, 6.04, 25.82], [-13.96, 4.16, 25.58], [-0.15, 2.27, 25.33], [-13.12, 1.05, 24.21], [-13.93, 5.49, 23.96], [-0.94, 0.44, 23.7], [-0.15, 2.38, 22.55], [-13.97, 0.49, 22.31], [-0.17, 4.93, 22.06], [-0.94, 0.56, 20.93], [-13.93, 1.86, 20.62], [-13.17, 6.27, 20.4], [-0.2, 5.03, 19.2], [-13.97, 3.18, 19.1], [-0.21, 1.36, 18.82], [-9.89, 3.35, 28.99], [-11.51, 4.64, 28.76], [-12.38, 2.76, 28.6], [-13.14, 4.71, 27.48], [-11.49, 5.98, 27.24], [-10.7, 4.1, 26.91], [-12.33, 2.88, 25.82], [-11.52, 0.99, 25.58], [-12.33, 5.43, 25.33], [-10.69, 4.22, 24.21], [-11.5, 2.33, 23.96], [-13.12, 3.6, 23.7], [-12.35, 5.56, 22.57], [-11.54, 3.67, 22.32], [-12.36, 1.79, 22.06], [-13.13, 3.74, 20.92], [-11.49, 5.01, 20.67], [-10.74, 3.09, 20.44], [-12.36, 1.87, 19.22], [-11.5, 0.04, 19.26], [-12.3, 4.52, 18.78], [-0.15, 3.35, 28.99], [-1.76, 4.64, 28.76], [-2.63, 2.76, 28.6], [-3.39, 4.71, 27.48], [-1.74, 5.98, 27.24], [-0.95, 4.1, 26.91], [-2.59, 2.88, 25.82], [-1.78, 0.99, 25.58], [-2.59, 5.43, 25.33], [-0.94, 4.22, 24.21], [-1.75, 2.33, 23.96], [-3.38, 3.6, 23.7], [-2.58, 5.54, 22.56], [-1.76, 3.64, 22.35], [-2.58, 1.75, 22.08], [-3.35, 3.72, 21.01], [-1.76, 5.03, 20.58], [-0.99, 3.12, 20.41], [-2.64, 1.85, 19.23], [-1.78, 6.32, 19.08], [-2.73, 4.44, 18.81]], "relaxed_positions_A": [[-10.97, 2.11, 6.85], [-10.97, 6.33, 7.78], [-9.15, 1.05, 8.46], [-10.97, 6.33, 9.97], [-9.14, 1.05, 10.74], [-10.97, 2.11, 11.49], [-9.11, 1.07, 12.98], [-10.94, 2.12, 13.68], [-10.97, 6.32, 14.42], [-10.96, 2.12, 15.89], [-11.09, 6.26, 16.65], [-9.35, 1.08, 17.29], [-12.8, 5.28, 6.85], [-12.8, 3.16, 7.78], [-10.98, 4.22, 8.46], [-12.8, 3.16, 9.97], [-10.97, 4.22, 10.74], [-12.8, 5.27, 11.49], [-10.94, 4.22, 12.96], [-12.78, 5.23, 13.65], [-12.81, 3.1, 14.37], [-12.75, 5.07, 15.84], [-12.9, 2.97, 16.6], [-11.28, 4.22, 17.51], [-7.32, 2.11, 6.85], [-7.32, 6.33, 7.78], [-5.49, 1.05, 8.46], [-7.32, 6.33, 9.97], [-5.49, 1.05, 10.74], [-7.32, 2.11, 11.49], [-5.5, 1.07, 13.0], [-7.31, 2.15, 13.76], [-7.31, 0.04, 14.55], [-7.34, 2.22, 16.02], [-7.38, 0.12, 16.86], [-5.38, 1.13, 17.25], [-9.14, 5.28, 6.85], [-9.14, 3.16, 7.78], [-7.32, 4.22, 8.46], [-9.14, 3.16, 9.97], [-7.32, 4.22, 10.74], [-9.14, 5.27, 11.49], [-7.3, 4.25, 13.0], [-9.14, 5.3, 13.73], [-9.14, 3.2, 14.49], [-9.2, 5.33, 15.96], [-9.25, 3.21, 16.76], [-7.39, 4.3, 17.23], [-3.66, 2.11, 6.85], [-3.66, 6.33, 7.78], [-1.84, 1.05, 8.46], [-3.66, 6.33, 9.97], [-1.83, 1.05, 10.74], [-3.66, 2.11, 11.49], [-1.87, 1.03, 12.97], [-3.68, 2.12, 13.75], [-3.66, -0.0, 14.54], [-3.67, 2.24, 15.99], [-3.52, 0.06, 16.83], [-1.81, 0.98, 15.85], [-5.49, 5.28, 6.85], [-5.49, 3.16, 7.78], [-3.67, 4.22, 8.46], [-5.49, 3.16, 9.97], [-3.66, 4.22, 10.74], [-5.49, 5.27, 11.49], [-3.69, 4.22, 13.0], [-5.49, 5.3, 13.77], [-5.48, 3.21, 14.58], [-5.44, 5.38, 16.03], [-5.45, 3.29, 16.93], [-3.36, 4.29, 17.31], [-0.01, 2.11, 6.85], [-0.01, 6.33, 7.78], [-12.8, 1.05, 8.46], [-0.01, 6.33, 9.97], [-12.8, 1.05, 10.74], [-0.01, 2.11, 11.49], [-12.79, 1.03, 12.97], [-0.02, 2.07, 13.64], [-0.0, 6.26, 14.4], [-14.61, 1.92, 15.84], [-14.59, 6.16, 16.64], [-12.82, 0.91, 15.86], [-1.83, 5.28, 6.85], [-1.83, 3.16, 7.78], [-0.01, 4.22, 8.46], [-1.84, 3.16, 9.97], [-0.01, 4.22, 10.74], [-1.84, 5.27, 11.49], [-0.02, 4.19, 12.97], [-1.86, 5.24, 13.69], [-1.83, 3.13, 14.48], [-1.86, 5.13, 15.9], [-1.65, 3.01, 16.75], [-14.61, 4.08, 15.9], [-2.59, 0.2, 28.97], [-4.21, 1.49, 28.73], [-5.08, 5.95, 28.57], [-5.84, 1.57, 27.45], [-4.18, 2.83, 27.21], [-3.39, 0.95, 26.88], [-5.03, 6.06, 25.79], [-4.22, 4.17, 25.55], [-5.03, 2.29, 25.3], [-3.38, 1.07, 24.18], [-4.19, 5.51, 23.93], [-5.82, 0.46, 23.67], [-5.01, 2.39, 22.57], [-4.19, 0.49, 22.32], [-5.02, 4.94, 22.06], [-5.8, 0.57, 21.01], [-4.18, 1.82, 20.66], [-3.4, 6.26, 20.39], [-5.1, 5.02, 19.29], [-4.22, 3.11, 19.28], [-5.09, 1.25, 18.82], [-7.46, 0.2, 28.97], [-9.08, 1.49, 28.73], [-9.95, 5.95, 28.57], [-10.71, 1.57, 27.45], [-9.06, 2.83, 27.21], [-8.27, 0.95, 26.88], [-9.9, 6.06, 25.79], [-9.09, 4.17, 25.55], [-9.9, 2.29, 25.3], [-8.26, 1.07, 24.18], [-9.07, 5.51, 23.93], [-10.69, 0.46, 23.67], [-9.91, 2.41, 22.56], [-9.09, 0.51, 22.32], [-9.92, 4.95, 22.05], [-10.69, 0.59, 20.97], [-9.06, 1.84, 20.69], [-8.29, 6.26, 20.44], [-9.92, 5.03, 19.24], [-9.05, 3.16, 19.31], [-9.85, 1.27, 18.8], [-5.03, 3.36, 28.97], [-6.64, 4.66, 28.73], [-7.51, 2.78, 28.57], [-8.27, 4.73, 27.45], [-6.62, 6.0, 27.21], [-5.83, 4.11, 26.88], [-7.47, 2.9, 25.79], [-6.65, 1.01, 25.55], [-7.47, 5.45, 25.3], [-5.82, 4.23, 24.18], [-6.63, 2.34, 23.93], [-8.25, 3.62, 23.67], [-7.46, 5.56, 22.57], [-6.63, 3.66, 22.33], [-7.47, 1.78, 22.06], [-8.25, 3.75, 21.01], [-6.63, 4.99, 20.7], [-5.85, 3.08, 20.44], [-7.5, 1.87, 19.28], [-6.64, 6.3, 19.32], [-7.47, 4.42, 18.82], [-12.33, 0.2, 28.97], [-13.95, 1.49, 28.73], [-0.2, 5.95, 28.57], [-0.96, 1.57, 27.45], [-13.93, 2.83, 27.21], [-13.14, 0.95, 26.88], [-0.16, 6.06, 25.79], [-13.96, 4.17, 25.55], [-0.16, 2.29, 25.3], [-13.13, 1.07, 24.18], [-13.94, 5.51, 23.93], [-0.94, 0.46, 23.67], [-0.15, 2.39, 22.52], [-13.97, 0.5, 22.29], [-0.16, 4.94, 22.03], [-0.94, 0.56, 20.91], [-13.93, 1.87, 20.6], [-13.18, 6.27, 20.37], [-0.21, 5.02, 19.16], [-13.98, 3.18, 19.07], [-0.22, 1.35, 18.79], [-9.9, 3.36, 28.97], [-11.52, 4.66, 28.73], [-12.38, 2.78, 28.57], [-13.15, 4.73, 27.45], [-11.49, 6.0, 27.21], [-10.7, 4.11, 26.88], [-12.34, 2.9, 25.79], [-11.53, 1.01, 25.55], [-12.34, 5.45, 25.3], [-10.69, 4.23, 24.18], [-11.5, 2.34, 23.93], [-13.13, 3.62, 23.67], [-12.34, 5.57, 22.53], [-11.54, 3.67, 22.29], [-12.37, 1.79, 22.03], [-13.14, 3.74, 20.89], [-11.49, 5.02, 20.65], [-10.74, 3.09, 20.41], [-12.37, 1.85, 19.15], [-11.49, 0.04, 19.24], [-12.3, 4.51, 18.75], [-0.15, 3.36, 28.97], [-1.77, 4.66, 28.73], [-2.64, 2.78, 28.57], [-3.4, 4.73, 27.45], [-1.75, 6.0, 27.21], [-0.96, 4.11, 26.88], [-2.59, 2.9, 25.79], [-1.78, 1.01, 25.55], [-2.59, 5.45, 25.3], [-0.95, 4.23, 24.18], [-1.76, 2.34, 23.93], [-3.38, 3.62, 23.67], [-2.58, 5.55, 22.54], [-1.76, 3.65, 22.32], [-2.58, 1.77, 22.04], [-3.35, 3.73, 20.97], [-1.75, 5.03, 20.57], [-1.0, 3.12, 20.38], [-2.66, 1.84, 19.17], [-1.77, 6.33, 19.05], [-2.72, 4.46, 18.78]], "largest_force_eV_per_A": 0.016}, "notes_on_the_results": {"warnings": ["The joined cell has rearranged, moving an atom of H in DyH₂ by 1.6 Å, and another search could end elsewhere."]}, "run_times": ["structure search with the learned potential PET-MAD and D3 (222 atoms): 440 s on 16 vCPUs (AMD EPYC).", "r²SCAN+rVV10 relaxation of a slab in our DFT code, 3 runs (96 to 222 atoms): 82 to 1,994 s each on 16 vCPUs (AMD EPYC, Intel Xeon).", "r²SCAN+rVV10 single point of a slab in our DFT code, 3 runs (96 to 222 atoms): 40 to 415 s each on 16 vCPUs (AMD EPYC)."]}